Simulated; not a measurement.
{"material": "amorphous La₈₁Al₁₉ oxide", "nominal_atomic_percent": {"Al": 7.6, "La": 32.4, "O": 60.0}, "how_its_cells_were_made": "The learned potential PET-MAD-S 1.6 cooled 6 melts of about 100 atoms (starting temperature 3700 to 4200 K) at 80 to 92 K/ps, with its pressure corrected to DFT's, to 45% of their starting temperature, and then to 300 K in a few ps. VASP, in r²SCAN+rVV10 without spin, then relaxed each glass's atoms and volume at 0 K. Springs kept the hot anions from pairing. So fast a quench leaves more disorder than a real glass has, and the composition may really crystallise or unmix.", "cell": "Number 5 of 6. One cell's values scatter about the glass's.", "atoms_in_the_cell": {"Al": 8, "La": 32, "O": 60}, "structure": {"method": "A learned potential's quench, last relaxed in r²SCAN+rVV10 by our DFT code.", "cubic_cell_side_angstrom": 11.742, "positions_angstrom": {"Al": [[10.72, 2.82, 10.36], [4.64, 8.21, 6.88], [9.65, 11.48, 5.6], [11.25, 8.66, 4.78], [9.55, 3.81, 7.85], [9.56, 2.57, 5.17], [6.5, 6.72, 0.28], [8.0, 5.11, 2.93]], "La": [[6.63, 5.87, 8.02], [7.77, 4.07, 11.13], [9.23, 8.07, 1.95], [8.43, 8.61, 5.99], [7.14, 9.16, 9.97], [5.45, 11.29, 6.64], [3.75, 6.54, 10.15], [10.74, 5.5, 4.94], [9.75, 2.5, 2.12], [0.59, 8.9, 11.61], [7.97, 1.18, 8.47], [3.93, 9.06, 1.18], [3.46, 4.99, 6.34], [6.3, 3.08, 5.05], [7.28, 11.15, 3.25], [2.09, 7.31, 3.68], [3.9, 0.86, 3.02], [1.43, 8.36, 7.27], [9.67, 11.37, 0.22], [1.43, 1.02, 6.76], [3.36, 10.66, 9.31], [10.89, 10.6, 8.71], [4.45, 2.41, 8.87], [1.41, 3.16, 3.81], [0.29, 5.46, 0.72], [4.47, 4.2, 1.87], [0.46, 11.09, 3.17], [9.9, 6.7, 9.55], [0.99, 4.49, 8.86], [6.01, 0.63, 0.05], [1.63, 1.14, 0.16], [6.03, 7.07, 4.06]], "O": [[8.29, 7.92, 8.23], [0.69, 2.5, 10.36], [2.31, 3.17, 7.49], [1.33, 10.69, 8.02], [10.66, 7.23, 0.07], [1.17, 9.21, 4.84], [2.85, 8.86, 10.75], [7.72, 6.59, 10.72], [5.14, 7.63, 8.47], [8.71, 3.65, 4.03], [1.72, 7.39, 1.37], [0.1, 11.14, 10.79], [6.63, 2.19, 10.15], [2.3, 10.89, 1.76], [5.36, 2.16, 1.59], [10.67, 5.1, 7.49], [8.33, 4.53, 8.88], [10.86, 7.86, 6.26], [11.6, 1.11, 1.84], [8.79, 11.1, 9.73], [8.15, 10.99, 6.41], [1.88, 0.84, 4.46], [1.51, 5.39, 4.84], [3.96, 3.37, 4.33], [10.72, 4.6, 10.51], [5.69, 0.63, 4.53], [5.88, 5.25, 5.96], [6.1, 8.66, 6.05], [11.57, 8.42, 9.24], [8.15, 9.59, 0.38], [10.17, 2.43, 8.74], [9.27, 0.99, 4.42], [1.98, 5.25, 10.84], [10.84, 0.21, 6.74], [4.25, 7.29, 2.69], [3.58, 0.63, 7.62], [6.31, 4.66, 3.25], [8.64, 2.93, 6.61], [8.05, 0.73, 1.57], [3.78, 0.84, 10.75], [5.55, 5.24, 0.01], [5.86, 10.98, 9.11], [8.73, 4.5, 1.45], [5.49, 8.07, 11.5], [10.17, 10.06, 4.65], [7.24, 6.7, 1.87], [5.29, 10.93, 1.89], [9.55, 2.2, 11.47], [11.21, 7.44, 3.53], [10.87, 9.86, 1.61], [2.23, 6.36, 8.11], [6.07, 1.84, 7.23], [8.59, 6.33, 4.14], [2.55, 2.67, 1.8], [4.69, 4.75, 8.64], [11.49, 4.3, 2.63], [3.68, 9.61, 7.19], [7.61, 8.96, 3.69], [11.23, 3.01, 5.25], [3.68, 7.27, 5.71]]}}, "density": {"method": "The volume that VASP's r²SCAN+rVV10 gave after the learned potential's quench.", "known_error": "It was 4% from the measured density (root mean square) in 45 oxide glasses and dense films.", "g_per_cm3": 5.77}, "thermal_conductivity": {"method": "Calculated by the harmonic theory of Allen and Feldman, in r²SCAN+rVV10 without spin, by our plane-wave PAW DFT code. That relaxed the cell's atoms again at its volume, to 0.003 eV/Å, and found its force constants by perturbation theory, at 500 eV and Γ. They were interpolated to 4×4×4 wavevectors, with the long-ranged forces of the Born charges. A mode's diffusivity sums its couplings to the others by the heat flux, and we gave that sum's delta function a Gaussian's standard deviation of 0.86 meV, which is four spacings of the lower half of the modes. The modes have Bose–Einstein statistics, and the structure is frozen at every temperature. Anharmonicity, the long free paths of sound waves, any electrons' heat and a film's interfaces are left out.", "known_error": "It usually reads low, and it failed its check on films. For about 55 bulk oxide glasses at room temperature, it gave a median 0.8 of the measured value, and 0.65 to 1.1 for eight in ten. About a quarter of those were measured as diffusivities, which we multiplied by our own heat capacities. For 19 oxide and nitride films the median was 0.8 too, but that range was 0.5 to 1.6, and it predicted the changes between one laboratory's films no better than assuming none. In–Zn and In–Ga–Zn oxides read 0.45 to 0.75, and no oxide of Hf or Zr could be checked. Other temperatures are nearly unchecked, and the cold values can be much lower still, as Si₃N₄'s was at 100 K.", "at_300_k_w_per_m_k": 0.724, "along_x_y_and_z_at_300_k_w_per_m_k": [0.724, 0.72, 0.728], "by_temperature_w_per_m_k": {"100 K": 0.428, "150 K": 0.558, "200 K": 0.639, "250 K": 0.69, "300 K": 0.724, "400 K": 0.763, "500 K": 0.784, "600 K": 0.796}}, "dielectric_response": {"method": "Perturbation theory in r²SCAN+rVV10 by our DFT code, on a shifted 2×2×2 mesh, with the ions' part from the harmonic modes at Γ. One soft mode can dominate that part in a cell.", "known_error": "These weren't themselves checked against measurements. In 356 oxide cells both constants were a median 2% above those of a method in VASP, whose static constant erred by about 25% against measured oxides. That one was 1.6 to 1.8 times too high for five of nine films with much La or Zr, and only 0.4 to 0.6 of the four highest measured constants, those of Nb₂O₅, SrTa₂O₆, LaLuO₃ and a bismuth borate.", "electronic_dielectric_constant": 4.01, "static_dielectric_constant": 22.4, "mean_born_charges_e": {"Al": 2.61, "La": 4.02, "O": -2.49}}, "run_times": ["r²SCAN+rVV10 relaxation, perturbation theory with a field and Allen–Feldman sums in our DFT code (100 atoms): 704 s on 16 vCPUs (AMD EPYC)."]}